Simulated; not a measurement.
{"subject": "a clean grain boundary", "material": "Al (fcc)", "boundary": "Σ13 (510)[001] symmetric tilt boundary", "method": "Plane-wave PAW DFT in our DFT code, at 0 K, without vibrations or spin–orbit coupling. The cell is a periodic bicrystal of 68 atoms, with two equivalent boundaries about 14 Å apart. r²SCAN relaxed its atoms (to 0.01 eV/Å, from a shaken start in place of the program's test for saddles) and its third vector, with the other two held at r²SCAN's bulk lattice. The boundary's energy is the bicrystal's excess over the perfect crystal, on the same k-points in the plane. The work of separation is the energy to part one boundary into two faces in the same repeat, so it has no plastic work and no larger reconstruction. The faces are as the cut leaves them, and may keep part of the boundary. r²SCAN relaxed the faces on a coarser mesh, and their energy is on the bicrystal's. The values in PBEsol and RPBE are single points on r²SCAN's structures, scaled evenly to each method's own bulk volume. The bicrystal's mesh has 112 k-points, a Gaussian smearing of 0.15 eV is extrapolated to none, and the smooth cutoff's middle is 450 eV in r²SCAN, 450 eV in PBEsol and 450 eV in RPBE. The search for lower electronic states was on for these energies.", "search": "Potentials only proposed the structures. 1,780 trials, many with annealing, varied the grains' slide and the boundary's number of atoms, in repeats of up to 2 coincidence cells. Most ran on the learned potential NEP89, and the learned potential PET-MAD ranked the best. The first two searches, which were independent, ended on the same energy. r²SCAN relaxed 5 candidates, and this is the lowest that ended soundly, or the simplest within 0.003 J/m² plus 0.7% of it. The cut is the weakest that the potential found among 49 flat and wavy ones.", "lab_check": "This sort missed its lab check, of clean boundaries in metals. The median of three of our higher-energy boundaries stood for a polycrystal. The energies were measured hot, and ours are at 0 K. Works of separation are unchecked.", "our_tests": "These are of samples from all our crystals. Of 62 boundaries searched again, about three times as long and from other seeds, 4 fell by 3 to 5% in energy and no other by over 1%. In 30, grains 1.7 times as thick changed the energy by 1.3% on average (at most 6.5%), and the excess volume by 0.03 Å (10% of its mean). Relaxing 13 again, with no symmetry and the program's own tolerances and test for saddles, left 12 within 0.5%, while one grain of the other transformed. On six, VASP's r²SCAN was within 3% of our DFT code's in the work of separation, and in the energy within 4%, or 0.003 J/m² for a twin of 0.02.", "doubts": ["Some of these results are doubtful; see the notes after them."], "geometry": {"relation": "The upper grain is the lower one turned by 180° about the boundary's normal.", "disorientation_deg": 22.6, "lower_grain's_directions": {"x": "[001]", "y": "[1-50]"}, "r²SCAN_lattice_constants_A": [3.995, 3.995, 3.995], "in_series": ["symmetric tilt about [001], at 22.6° (the tilt angle, which is 0° on (100))"]}, "boundary_energy_J_m2": {"r²SCAN": 0.67, "PBEsol": 0.566, "RPBE": 0.501}, "work_of_separation_J_m2": {"r²SCAN": 1.64, "PBEsol": 1.78, "RPBE": 1.35}, "agreement": "The methods agree on the sign of the boundary's energy, and span 25% of r²SCAN's value. The methods agree on the sign of the work of separation, and span 26% of r²SCAN's value.", "r²SCAN_form": {"about": "A bond joins atoms within 3.41 Å. An atom is disturbed if its nearest shells, of twelve or more atoms, lie, as a root mean square, over a tenth of the shortest bond from their places in either grain. A hole's radius is the distance from its middle to the nearest nucleus. Counts are for one boundary.", "excess_volume_A3_per_A2": 0.38, "repeat_in_coincidence_cells": 1, "repeat's_area_A2": 40.7, "the_boundary's_plane_is": "no mirror or glide plane", "disturbed_atoms_per_nm2": 27.0, "net_bonds_missing_per_nm2": 17.2, "bonds_cut_in_separation_per_nm2": 36.9, "shortest_distances_A": {"bicrystal": {"Al–Al": 2.6}, "bulk": {"Al–Al": 2.82}}, "roomiest_hole's_radius_A": {"bicrystal": 2.31, "bulk": 2.0}}, "r²SCAN_sites": {"about": "The 12 most disturbed of the boundary's unlike sites, and then the bulk's.", "columns": ["element", "height_over_the_boundary_A", "in_each_repeat", "bonds", "shortest_bond_A", "mean_bond_A", "voronoi_volume_A3"], "rows": [["Al", -1.11, 1, 10, 2.6, 2.83, 17.7], ["Al", 0.15, 1, 10, 2.65, 2.69, 14.9], ["Al", 0.49, 1, 10, 2.87, 2.99, 20.6], ["Al", 1.49, 1, 10, 2.6, 2.76, 16.5], ["Al", 0.13, 1, 12, 2.87, 2.94, 18.1], ["Al", 0.15, 1, 12, 2.76, 2.83, 16.0], ["Al", -1.57, 1, 11, 2.66, 2.8, 16.4], ["Al", 1.9, 1, 11, 2.67, 2.79, 16.3], ["Al", -2.45, 1, 10, 2.65, 2.83, 17.5], ["Al", -2.97, 1, 11, 2.75, 2.81, 16.6], ["Al", -2.0, 1, 11, 2.74, 2.86, 17.1], ["Al", 2.15, 1, 12, 2.67, 2.83, 16.0], ["Al", "bulk", null, 12, 2.82, 2.82, 15.9]]}, "r²SCAN_other_forms": [{"repeat_in_coincidence_cells": 2, "boundary_energy_J_m2": 0.681, "excess_volume_A3_per_A2": 0.37}, {"repeat_in_coincidence_cells": 2, "boundary_energy_J_m2": 0.688, "excess_volume_A3_per_A2": 0.37}], "r²SCAN_structure": {"about": "The relaxed bicrystal, in Cartesian Å. One boundary lies at z = 13.70, and the other at about 0.", "cell": [[3.995, 0.0, 0.0], [0.0, 10.184, 0.0], [0.0, 0.0, 27.392]], "atoms": ["Al 1.00 6.85 0.13", "Al 1.00 0.69 0.15", "Al 3.00 8.91 0.15", "Al 3.00 4.81 0.49", "Al 1.00 2.98 1.49", "Al 3.00 0.99 1.90", "Al 1.00 9.10 2.15", "Al 3.00 7.16 2.31", "Al 1.00 5.34 2.73", "Al 3.00 3.38 3.29", "Al 1.00 1.34 3.77", "Al 3.00 9.53 4.09", "Al 1.00 7.59 4.42", "Al 3.00 5.68 4.79", "Al 1.00 3.74 5.23", "Al 3.00 1.76 5.65", "Al 1.00 9.95 6.04", "Al 3.00 7.99 6.41", "Al 1.00 6.04 6.81", "Al 3.00 4.10 7.20", "Al 1.00 2.15 7.60", "Al 3.00 0.18 7.98", "Al 1.00 8.39 8.36", "Al 3.00 6.41 8.77", "Al 1.00 4.47 9.22", "Al 3.00 2.56 9.57", "Al 1.00 0.61 9.92", "Al 3.00 8.79 10.26", "Al 1.00 6.77 10.73", "Al 3.00 4.82 11.25", "Al 1.00 3.00 11.70", "Al 3.00 1.06 11.85", "Al 1.00 9.14 12.13", "Al 3.00 7.10 12.59", "Al 3.00 3.34 13.82", "Al 3.00 9.50 13.85", "Al 1.00 1.27 13.85", "Al 1.00 5.37 14.18", "Al 3.00 7.20 15.18", "Al 1.00 9.20 15.59", "Al 3.00 1.09 15.84", "Al 1.00 3.02 16.00", "Al 3.00 4.85 16.43", "Al 1.00 6.80 16.99", "Al 3.00 8.84 17.46", "Al 1.00 0.65 17.79", "Al 3.00 2.60 18.11", "Al 1.00 4.50 18.49", "Al 3.00 6.45 18.93", "Al 1.00 8.43 19.35", "Al 3.00 0.23 19.74", "Al 1.00 2.19 20.11", "Al 3.00 4.14 20.50", "Al 1.00 6.08 20.89", "Al 3.00 8.03 21.30", "Al 1.00 10.00 21.68", "Al 3.00 1.80 22.06", "Al 1.00 3.77 22.47", "Al 3.00 5.72 22.92", "Al 1.00 7.63 23.27", "Al 3.00 9.58 23.62", "Al 1.00 1.39 23.96", "Al 3.00 3.42 24.42", "Al 1.00 5.37 24.94", "Al 3.00 7.18 25.40", "Al 1.00 9.13 25.54", "Al 3.00 1.05 25.82", "Al 1.00 3.08 26.28"]}, "notes_on_the_results": {"doubts": ["With all its atoms free, the cleaved cell's thin grains or its second boundary changed, and r²SCAN's work of separation was 1.64 J/m². So the half of it around that boundary was held, which can leave the work a few per cent high."]}, "run_times": ["search for the boundary's low forms, on the learned potential NEP89 (in LAMMPS) and the learned potential PET-MAD, 2 runs: 440 to 472 s each on 16 vCPUs (AMD EPYC).", "r²SCAN relaxation of the bulk, in our DFT code (1 atoms): 8 s on 16 vCPUs (AMD EPYC).", "r²SCAN relaxation of one form of the boundary, with single points of it and of the perfect crystal, in our DFT code, 3 runs (68 to 70 atoms): 47 to 57 s each on 16 vCPUs (AMD EPYC).", "r²SCAN relaxation of one form of the boundary, with single points of it and of the perfect crystal, in our DFT code, 2 runs (138 to 140 atoms): 99 to 222 s each on 32 vCPUs (AMD EPYC).", "search for the boundary's lowest vacancy and self-interstitial, on the search's potentials (204 atoms): 139 s on 16 vCPUs (AMD EPYC).", "r²SCAN relaxation of the boundary's supercell, in our DFT code, 4 runs (202 to 206 atoms): 38 to 69 s each on 16 vCPUs (AMD EPYC).", "search for the weakest cut, on the learned potential PET-MAD, 2 runs (68 atoms): 51 to 54 s each on 16 vCPUs (AMD EPYC, Intel Xeon).", "r²SCAN relaxation and single point of the cleaved cell, in our DFT code, 2 runs (68 atoms): 157 s each on 16 vCPUs (AMD EPYC).", "r²SCAN single points of the bicrystal and the perfect crystal, in our DFT code (68 atoms): 125 s on 16 vCPUs (AMD EPYC).", "PBEsol relaxation of the bulk, in our DFT code (1 atoms): 8 s on 16 vCPUs (AMD EPYC).", "PBEsol single points of the bicrystal and the perfect crystal, in our DFT code (68 atoms): 77 s on 16 vCPUs (AMD EPYC).", "PBEsol single point of the cleaved cell, in our DFT code (68 atoms): 112 s on 16 vCPUs (AMD EPYC).", "RPBE relaxation of the bulk, in our DFT code (1 atoms): 9 s on 16 vCPUs (AMD EPYC).", "RPBE single points of the bicrystal and the perfect crystal, in our DFT code (68 atoms): 208 s on 16 vCPUs (Intel Xeon).", "RPBE single point of the cleaved cell, in our DFT code (68 atoms): 78 s on 16 vCPUs (AMD EPYC).", "r²SCAN single points of the bicrystal and the perfect crystal, in our DFT code, 2 runs (138 to 140 atoms): 190 to 761 s each on 32 vCPUs (Intel Xeon)."]}